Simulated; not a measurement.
{"formula": "Hf2PtCu3", "space_group": "P4mm", "property": "optical response and colour of a metal", "method": {"name": "r²SCAN", "program": "dft", "known_error": "In our tests on 21 metals, its reflectance near 633 nm missed the measured one by 4 percentage points in the median, but by 19 to 28 in copper, TiN and AuAl₂, and in an earlier test by 38 in VN."}, "notes": ["The spectrum is that of independent particles, without local fields or spin–orbit coupling. The free electrons' damping isn't calculated, but taken as 0.1 eV. The transitions between bands are smeared by 0.1 eV, and their lifetimes, which would smooth peaks and dips, are left out.", "A reflectance is a flat surface's at normal incidence, and the colour is that of its mirror reflection in daylight. They and ε are means over polarisations. The film is free-standing and has that mean ε, and the sunlight is AM1.5G. The sphere is far smaller than the wavelength, and a value for a range is a mean over photon energy. The dip is the lowest clear local minimum from 390 to 750 nm, and its place is only rough.", "r²SCAN puts the filled d bands of Cu too high, so any transitions from them begin too low, in a true metal by some tenths of an eV. These are the figures of the magnetic order that is given, and can change much with that order. The plasma energy and colour can be far off if the moments are false.", "The lowest plasmon is taken as the first energy at which ε₁ rises through zero with an ε₂ under 2, or under 5 if that zero is sharp. The strongest peak of energy loss can lie far higher. Over 8 eV ε₁ often grazes zero, so the plasmon can be many eV wide, and another zero could have counted. Its energy hasn't been tested against measurement."], "caution": "The crystal's structure or ground state is in some doubt; see the notes after the results.", "structure": {"cell": {"a": 3.355, "c": 8.276}, "sites": [["Hf", "1a", 0, 0, 0], ["Hf", "1b", 0.5, 0.5, 0.4976], ["Pt", "1a", 0, 0, 0.6634], ["Cu", "1a", 0, 0, 0.3198], ["Cu", "1b", 0.5, 0.5, 0.172], ["Cu", "1b", 0.5, 0.5, 0.835]], "relaxed_in": "r²SCAN", "starting_structure": "a calculated one from the Open Quantum Materials Database"}, "values": {"unscreened_plasma_energy_of_free_electrons_eV": 3.5, "least_unscreened_plasma_energy_over_polarisations_eV": 2.1, "polarisation_of_plasmon_and_onset": "across c", "lowest_plasmon_eV": 12.47, "interband_onset_eV": null, "reflectance_percent": {"450 nm": 45, "550 nm": 46, "633 nm": 46, "650 nm": 46}, "permittivity_at_633_nm": {"ε1": 10, "ε2": 17}, "dip_in_reflectance": {"wavelength_nm": 400, "reflectance_percent": 44}, "interband_ε2": {"0.5 eV": 31, "0.75 eV": 23, "1 eV": 25, "1.25 eV": 16, "1.5 eV": 16, "2 eV": 17, "3 eV": 15, "5 eV": 13}, "colour_CIELAB": {"L*": 74, "a*": 0, "b*": 1, "C*": 1}, "sunlight_absorbed_by_an_opaque_piece_percent": 51, "daylight_through_a_10_nm_film_percent": 25, "width_of_hyperbolic_range_eV": 0.0, "absorption_of_a_small_sphere_in_water_um2_per_um3": {"400 to 700 nm": 11, "700 to 1350 nm": 5.7}, "mean_interband_ε2_from_800_to_2500_nm": 21}, "ground_state": {"method": "r²SCAN", "program": "dft", "energy_above_hull_meV_per_atom": 68, "magnetic_order": "ferromagnetic", "kind_of_order_is_decided_in_this_method": false}, "notes_on_the_results": {"notes": ["The free electrons' plasma energy is 3.50 eV (4.0 across c and 2.1 along c). The plasmon is given for light polarised across c, where the crystal conducts best. That polarisation's ε₁ first rises through zero at 0.91 eV, but with an ε₂ of 20 that is too damped to count as a plasmon. The lowest zero that is sharp, or has little loss, is the plasmon at 12.47 eV.", "Up to 8 eV, the mean ε₂ of the transitions between bands has a local peak of 30 at 0.5 eV. For light polarised across c, the ε₂ of the transitions between bands is already over 1 at 0.3 eV, the lowest energy that is looked at, so no onset is given. A clear window, in which it stays under 1 just above the plasmon, is looked for only where the plasmon lies under 5 eV.", "At 633 nm, depending on the polarisation, it reflects 45% across c and 48% along c, a contrast of 3 points.", "The absorption of a small sphere of it in water has no strong, clear peak between 0.5 and 5 eV, but rises to 40 μm² per μm³ by 5 eV. The sphere's plasmon needs ε₁ near −3.5 and a small ε₂.", "From 4.42 eV to 5.03 eV, ε₁ is negative for one polarisation and positive for another, and that is the widest of several such stretches. But to count as hyperbolic it has to be larger in size than ε₂ in both, and no such range is 0.05 eV wide. Within that stretch it comes nearest at 4.81 eV, where ε is −1.5 + 14i across c and 1.5 + 13i along c.", "The remaining notes are on the crystal's structure and ground state.", "The magnetic order is undecided, since a rougher run with opposed spins, which are slight within the atomic spheres, ended near or below parallel spins and wasn't followed up. DFT often gives a metal weak moments that the real one lacks, so this one's may not be real."]}, "run_times": {"this_property": ["r²SCAN single point with independent-particle optics (6 atoms, 972 k-points, 108 bands, k·p interpolation between the k-points, spin-polarised): 3.6 min on 4 vCPUs (AMD EPYC)."]}}